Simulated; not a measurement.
{"formula": "YAl3", "space_group": "P6_3/mmc", "property": "relaxed structure and ground state", "method": {"name": "RPBE", "program": "dft", "in_general": "The crystal is relaxed with density functional theory in a plane-wave PAW code, using RPBE, a GGA functional, with spin. DFT starts from a learned potential's guess (PET-MAD or PET-OMat) where that lies near the starting structure, and from the starting structure too where the guess goes far. A few collinear magnetic orders are tried wherever a moment survives, and the relaxation keeps the starting symmetry unless such an order lowers it. All this is at 0 K, for perfectly ordered crystals, without zero-point energy, spin–orbit coupling, a Hubbard U or long-range dispersion forces."}, "values": {"volume_Å3_per_atom": 20.24, "density_g_per_cm3": 3.48, "formation_energy_eV_per_atom": -0.429, "band_gap_eV": 0.0, "magnetic_order": "none"}, "structure": {"cell": {"a": 6.341, "c": 4.65}, "sites": [["Y", "2c", "1/3", "2/3", 0.25], ["Al", "6h", 0.8543, 0.7086, 0.25]], "relaxed_in": "RPBE", "starting_structure": "a calculated one from the Materials Project", "before_relaxation": {"space_group": "P6_3/mmc", "cell": {"a": 6.266, "c": 4.595}, "sites": [["Y", "2c", "1/3", "2/3", 0.25], ["Al", "6h", 0.8548, 0.7096, 0.25]]}}, "notes_on_the_results": {"notes": ["Relaxed YAl₃: space group P6_3/mmc, 8 atoms in the primitive cell, 20.24 Å³ per atom, 3.48 g/cm³", "Neighbours: Y has 12 Al (6 at 3.11 and 6 at 3.18 Å) [anticuboctahedron]. Al has 6 Al (2 at 2.77 and 4 at 2.82 Å) and 4 Y (2 at 3.11 and 2 at 3.18 Å).", "Formation energy: −0.429 eV per atom, from hcp Y (space group P6_3/mmc) and fcc Al (space group Fm-3m).", "Magnetism: no moments survive from a start with parallel spins.", "Band gap (RPBE): none, so it is a metal. The density of states at the Fermi level, averaged over about 0.1 eV, is 0.38 per eV per atom."]}, "run_times": {"this_calculation": ["RPBE single point, 4 runs (8 atoms): from 3 s (288 k-points, light settings) to 4 s (288 k-points, spin-polarised, light settings) on 4 vCPUs (AMD EPYC), summing to 15 s.", "RPBE relaxation, 2 runs (8 atoms, 5 steps): 6 s (288 k-points) and 7 s (704 k-points) on 4 vCPUs (AMD EPYC).", "RPBE single point with band energies (8 atoms, 324 k-points, bands at 148 k-points): 6 s on 4 vCPUs (AMD EPYC).", "Together these used 2.3 vCPU-minutes."]}}